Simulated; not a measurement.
{"formula": "MnCoCuGa", "space_group": "F-43m", "property": "Bader charges", "method": {"name": "r²SCAN, with Bader's analysis of the density", "program": "our DFT code", "known_error": "In our tests on over 100 crystals, our DFT code's and VASP's mean charges of an element differed by 0.01 e in the median, and by about 0.3 e at most, in perchlorates, where our DFT code's match a calculation with all the electrons."}, "notes": ["A Bader charge is not an oxidation state: in a salt it's usually smaller, and in an alloy it also counts how the atoms share the space.", "Our own script averages the atoms' charges, and gives any maximum of the density on a bond between two like atoms of a non-metal or metalloid to those atoms.", "Electrons between the atoms, as in an electride, count as an atom's unless the density has a maximum there.", "The remaining notes are on the crystal's structure and ground state.", "r²SCAN puts the magnetic metals Cr, Fe and Co too low in energy beside many of their compounds, so one that has been made can seem unstable, most of all where that element is among its competing phases.", "r²SCAN can give a metal moments that are too large, or that the real one lacks, and can choose the wrong order."], "structure": {"cell": {"a": 5.857}, "sites": [["Mn", "4a", 0, 0, 0], ["Co", "4c", 0.25, 0.25, 0.25], ["Cu", "4d", 0.75, 0.75, 0.75], ["Ga", "4b", 0.5, 0.5, 0.5]], "relaxed_in": "r²SCAN", "starting_structure": "a calculated one from the Open Quantum Materials Database"}, "values": {"mean_charges_e": {"Mn": 0.57, "Co": -0.29, "Cu": -0.38, "Ga": 0.09}, "mean_basin_volumes_Å3": {"Mn": 11.2, "Co": 13.0, "Cu": 12.9, "Ga": 13.2}}, "ground_state": {"method": "r²SCAN", "program": "our DFT code", "energy_above_hull_meV_per_atom": 34, "magnetic_order": "ferromagnetic"}, "run_times": {"this_property": ["Our DFT code, r²SCAN single point with Bader charges (4 atoms, 16×16×16 k-mesh, spin-polarised): 60 s on 4 vCPUs (AMD EPYC)."]}}